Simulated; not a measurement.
{"formula": "Hf2AlC", "space_group": "P6_3/mmc", "property": "vacancy", "of": {"defect": "Hf vacancy", "ends_as": "Al on Hf's site beside a vacancy of Al", "charge": 0}, "method": {"name": "r²SCAN supercell, relaxed in a fixed cell", "program": "dft", "known_error": "In 25 pure metals the vacancy's energy was 0.3 eV from the measured one on average and up to 1.1 eV off; no alloy or metallic compound was checked, and of magnetic compounds only two oxides, whose O vacancies were 0.3 and 0.9 eV too high."}, "notes": ["It is in a supercell of 72 atoms that repeats every 9.8 Å.", "Its cell was run without spin, so no moment was looked for.", "In the compound the chemical potential of Hf is at most its element's, and wherever it is lower, the vacancy costs less by as much.", "The values leave out spin–orbit coupling."], "values": {"formation_energy_with_its_atom_put_in_its_element_eV": 4.85, "the_same_with_no_atom_moved_eV": 6.08, "element_as": "hcp Hf (space group P6_3/mmc)", "change_of_net_moment_muB": null}, "structure": {"cell": {"a": 3.264, "c": 14.344}, "sites": [["Hf", "4f", "1/3", "2/3", 0.587], ["Al", "2c", "1/3", "2/3", 0.25], ["C", "2a", 0, 0, 0]], "relaxed_in": "r²SCAN", "starting_structure": "a calculated one from the Open Quantum Materials Database"}, "ground_state": {"method": "r²SCAN", "program": "dft", "energy_above_hull_meV_per_atom": 24, "magnetic_order": "none"}, "notes_on_the_results": {"notes": ["Relaxing moves the nearest atoms: 3 C by 0.03 Å inwards on average. One Al atom moves into the empty site and leaves its own, so the defect is an antisite beside a vacancy of Al. The distances that shorten by 0.4 Å or more, to under 3.6 Å, are 2 Al–Hf from 5.83 to 2.94 Å, 1 Al–Hf from 4.83 to 3.00 Å, 1 Al–C from 5.20 to 2.07 Å, 2 Al–Hf from 5.51 to 3.15 Å, 2 Al–Hf from 4.44 to 3.25 Å and 2 Al–C from 4.05 to 2.17 Å.", "A learned potential (PET-OMat) gave DFT its first guess, and found no other low minimum by pushing the atoms around this vacancy. The potential also relaxed nearby atoms of other elements into the empty site. Only its lowest result was a further starting structure for DFT, with one Al moved in from 3.0 Å away. That led to the lowest form. A form with the site still empty could persist behind a barrier, which wasn't calculated. Such a search can miss a still lower form. Also relaxed: the same site from its first guess, 0.78 eV higher (its largest move is Al's 0.42 Å)."]}, "run_times": {"this_property": ["The learned potential PET-OMat, relaxations of a supercell with a vacancy (71 atoms, 1 defect position): 37 s on 16 vCPUs (AMD EPYC).", "r²SCAN relaxation in a fixed cell, 2 runs (71 atoms, 18 k-points): 80 s (7 steps) and 2.7 min (9 steps) on 16 vCPUs (Intel Xeon).", "r²SCAN single point, 2 runs (8 atoms): 12 s (162 k-points) and 34 s (1,296 k-points) on 4 vCPUs (Intel Xeon).", "r²SCAN single point, 2 runs (71 atoms): 47 s (18 k-points) and 5.2 min (144 k-points) on 16 vCPUs (Intel Xeon).", "r²SCAN relaxation in a fixed cell, 2 runs (18 k-points): 4.5 min (71 atoms, 5 steps) and 7.5 min (72 atoms, 4 steps) on 16 vCPUs (Intel Xeon).", "r²SCAN single point (71 atoms, 144 k-points): 6.6 min on 16 vCPUs (Intel Xeon).", "Together these used 7.8 vCPU-hours.", "Its runs, timed or not, include those on the perfect crystal, but not any shared ones behind its element's energy.", "Besides those, the learned potential PET-OMat, relaxations with an atom of another element moved into the empty site: 11 min on 16 vCPUs (AMD EPYC), for 64 vacancies at once."]}}